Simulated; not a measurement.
{"formula": "La2Ga2Al5", "space_group": "P4/mmm", "property": "relaxed structure and formation energy", "method": {"name": "r²SCAN", "program": "dft", "known_error": "On alloys and other crystals with few anions or none in our tests, it missed measured formation enthalpies by 0.05 eV per atom and volumes by 1.5% on average. Its competing phases and elements may have used any of our builds. Put on one zero, their energies agreed within 0.13 meV per atom in nine of ten, but about one magnetic run in fifty ended in another state."}, "notes": ["A learned potential took the relaxation's first steps, and DFT finished it. No distortion of lower symmetry was looked for, except any that an order of spins or orbitals brings, so the crystal may be unstable against one.", "The hull is built from a list of measured and predicted phases of these elements, in the same method. Most of those were relaxed by a learned potential and then loosely by DFT, which in a few left the potential's cell as it was.", "The states at the Fermi level are averaged over about 0.1 eV.", "A label such as La1 counts that element's sites, in the structure's order.", "The formation energy is relative to double hcp La, α-Ga and fcc Al.", "Our list of phases has no other structure of this formula, so none was compared."], "structure": {"cell": {"a": 4.294, "c": 10.272}, "sites": [["La", "1a", 0, 0, 0], ["La", "1b", 0, 0, 0.5], ["Ga", "2h", 0.5, 0.5, 0.3809], ["Al", "1c", 0.5, 0.5, 0], ["Al", "4i", 0, 0.5, 0.2293]], "relaxed_in": "r²SCAN", "before_relaxation": {"source": "a calculated one from the Alexandria database", "space_group": "P4/mmm", "cell": {"a": 4.325, "c": 10.231}, "sites": [["La", "1a", 0, 0, 0], ["La", "1b", 0, 0, 0.5], ["Ga", "2h", 0.5, 0.5, 0.3798], ["Al", "1c", 0.5, 0.5, 0], ["Al", "4i", 0, 0.5, 0.2285]]}}, "values": {"formation_energy_eV_per_atom": -0.426, "energy_above_hull_meV_per_atom": 94, "cohesive_energy_eV_per_atom": 3.93, "band_gap_eV": 0.0, "states_at_fermi_level_per_eV_per_atom": 0.27, "unenhanced_sommerfeld_coefficient_mJ_per_K2_per_mol_of_atoms": 0.62, "density_g_per_cm3": 4.84, "volume_Å3_per_atom": 21.05, "magnetic_order": "none", "dimensions_of_bonding": 3, "is_polar": false, "nearest_neighbours_Å": {"Ga–Ga": 2.45, "Ga–Al": 2.65, "La–Al": 3.04, "La–Ga": 3.27}, "neighbours": {"La1": "12 Al (4 at 3.04 and 8 at 3.19 Å) [cuboctahedron]", "La2": "8 Ga at 3.27 Å and 8 Al at 3.51 Å", "Ga": "1 Ga at 2.45 Å, 4 Al at 2.65 Å and 4 La at 3.27 Å", "Al1": "4 La at 3.04 Å and 8 Al at 3.19 Å [cuboctahedron]", "Al2": "2 Ga at 2.65 Å (108° apart), 6 Al (4 at 3.04 and 2 at 3.19 Å) and 4 La (2 at 3.19 and 2 at 3.51 Å) [distorted cuboctahedron]"}, "lowest_mixture_of_other_formulas": [{"formula": "LaGa2Al2", "space_group": "I4/mmm", "share_of_atoms": 0.556, "formation_energy_eV_per_atom": -0.551, "structure_is_from": "the Materials Project"}, {"formula": "LaAl3", "space_group": "P6_3/mmc", "share_of_atoms": 0.444, "formation_energy_eV_per_atom": -0.481, "structure_is_from": "the Materials Project"}], "energy_above_that_mixture_meV_per_atom": 94}, "notes_on_the_results": {"notes": ["No moments survive from a start with parallel spins."]}, "run_times": {"relaxation_and_ground_state": ["The learned potential PET-MAD, first guess at the structure, which DFT may not use (9 atoms): 10 s on 4 vCPUs (AMD EPYC).", "r²SCAN single point, 4 runs (9 atoms): from 9 s (486 k-points) to 18 s (192 k-points, spin-polarised, light settings) on 4 vCPUs, summing to 47 s.", "r²SCAN relaxation (9 atoms, 196 k-points, 6 steps): 12 s on 4 vCPUs (AMD EPYC).", "r²SCAN single point with band energies (9 atoms, 256 k-points, bands at 126 k-points): 8 s on 16 vCPUs (AMD EPYC).", "Together these used 6.7 vCPU-minutes."]}}